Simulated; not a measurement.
{"formula": "SbO2", "space_group": "Pnna", "property": "point defect", "of": {"defect": "O vacancy", "site": ["O", "8e", 0.139, 0.6906, 0.0029]}, "method": {"name": "r²SCAN supercell at one k-point, searched from several starting structures in PBEsol, corrected for its size, and set against HSE06's band edges", "program": "VASP 6.6.1, with our DFT code for the band edges and the permittivity, and pydefect 0.10.1 for the correction", "known_error": "Seven anion vacancies' levels were 0.6 eV from measured ones on average; formation energies were 0.5 eV off for Schottky and Frenkel pairs, nearly all in halides, and a like calculation of neutral oxygen vacancies was 0.8 eV off."}, "notes": ["Charges from +2 to −2 were calculated, in a supercell of 96 atoms whose images lie 11.0 Å apart. There, at one mean-value k-point, away from Γ, VASP relaxed 16 defect structures with PBEsol, and then, with r²SCAN, the best at each charge that the defect held. A relaxation stops, often at its first step in the second functional, once it is predicted to gain under 4 meV more in the first or 8 meV in the second, and that gain is counted. One that runs out of steps may have up to 50 meV left. The size correction (after Kumagai and Oba) uses a static permittivity taken as 12 to 48 by axis. In our DFT code's perturbation theory with r²SCAN a polar vibration is imaginary, at 66i cm⁻¹, so the crystal has no static permittivity of its own, and that vibration is taken as real and very soft. Of two sites it is on the one that is lowest at a charge of 0, by 0.46 eV in PBEsol. Its other charges were started only there, and on another site its levels may differ.", "The remaining notes are on the crystal's structure and ground state.", "The gap in r²SCAN is typically 20 to 30% too narrow, by our tests."], "caution": "Some of these results are doubtful; see the notes after them.", "structure": {"cell": {"a": 5.505, "b": 11.863, "c": 4.84}, "sites": [["Sb", "4c", 0.25, 0, 0.2117], ["Sb", "4d", 0.6162, 0.25, 0.25], ["O", "8e", 0.0803, 0.0952, 0.9197], ["O", "8e", 0.139, 0.6906, 0.0029]], "relaxed_in": "r²SCAN", "starting_structure": "a calculated one from the Materials Project"}, "values": {"stable_charges": null, "transition_levels": null, "formation_energy_with_fermi_level_at_valence_band_top_eV": null, "formation_energy_with_fermi_level_in_mid_gap_eV": null}, "ground_state": {"method": "r²SCAN", "program": "our DFT code", "energy_above_hull_meV_per_atom": 5, "magnetic_order": "none"}, "notes_on_the_results": {"notes": ["By its imaginary polar vibration the perfect crystal would distort at 0 K, and these numbers are for the undistorted form.", "The band edges are HSE06's, by our DFT code, 3.3 eV apart. Aligned by the mean electrostatic potential, HSE06's valence-band top lies 0.47 eV below r²SCAN's, and its conduction-band bottom 0.29 eV above r²SCAN's, whose gap is 2.55 eV with the supercell's settings. These values leave out spin–orbit coupling, which hardly changes the ground state's gap. Unless it is said below, a deep level stays put while those edges move, so its depth changes by that edge's shift.", "The defect's levels aren't settled, since the perfect crystal itself gains by the distortion that the defect sets off.", "What follows is what came out all the same, and none of it is settled. Started from the distortion around one of the defect's states, the perfect supercell falls by 0.29 eV in PBEsol, and each state's energy may hold a gain of that kind. As the Fermi level rises through the gap, the defect's charge goes from +2 to 0, then −1, then −2. (+2/0) lies 1.38 eV above the valence-band top and 1.91 eV below the conduction-band bottom. It takes more than one electron at once (negative U), and there the charge +1 lies 0.10 eV higher. (0/−1) lies 2.36 eV above the valence-band top and 0.94 eV below the conduction-band bottom. (−1/−2) lies 2.71 eV above the valence-band top and 0.59 eV below the conduction-band bottom.", "At a charge of 0, its 2 nearest Sb (at first 1.96 Å away) move by up to 0.1 Å outwards and 0.2 Å inwards. At a charge of −1, with one unpaired electron and 49% of the atoms' spin on two Sb and one O, its 2 nearest Sb (at first 1.96 Å away) move about 0.1 Å inwards. At a charge of +2, its 2 nearest Sb (at first 1.96 Å away) move about 0.25 Å outwards. At a charge of −2, its 2 nearest Sb (at first 1.96 Å away) move about 0.1 Å inwards.", "Formation energy, not settled: 1.09 eV with the Fermi level in mid-gap (−1.68 eV at the valence-band top and −0.43 eV at the conduction-band bottom), under the conditions of growth that favour the defect most, with a chemical potential, counted from the element at 0 K, of −1.93 eV for O, in equilibrium with solid Sb₂O₃ from the Materials Project. Under the conditions that favour it least, it costs 0.83 eV more. Where the energy is below zero, the defect would form until it had moved the Fermi level.", "At a charge of +2 the defect can capture an electron from the conduction-band bottom, which frees 1.81 eV. Its luminescence isn't settled, since its levels aren't, so these numbers are only for information. The atoms then move, by 4.3 amu^½ Å in mass-weighted distance, and give 1.09 eV to phonons, so the emission peaks at 0.72 eV. Of that relaxation, 0.25 eV is the correction for the cell's size, mostly for the ions' polarisation beyond it. The motion and its forces are only those within the cell. By the forces that set off that motion, the phonons' mean energy is 45 meV, and so the Huang–Rhys factor is 24. That makes the band 0.52 eV wide at half its height in the cold, and 0.62 eV at 300 K. The two states' parabolas cross 0.12 eV up, which is the classical barrier to capture without light. Any error in HSE06's gap passes into these energies. This capture is at the level (+2/+1), 1.49 eV above the valence-band top and 1.81 eV below the conduction-band bottom. That isn't among the levels above, since the state at a charge of +1 misses being stable by 0.10 eV where it comes nearest. In that state, with one unpaired electron and 60% of the atoms' spin on one Sb and two O, its 2 nearest Sb (at first 1.96 Å away) move about 0.1 Å outwards.", "The remaining notes are on the crystal's structure and ground state.", "The crystal lies 5 meV per atom above another structure of this formula, a measured one (COD 9005378) in space group C2/c."]}, "run_times": {"this_property": ["Our DFT code, r²SCAN single point (24 atoms, 32 k-points): 13 s on 4 vCPUs (AMD EPYC).", "Our DFT code, HSE06 single point with band energies (24 atoms, 32 k-points, bands at 1 k-point): 1.9 min on 16 vCPUs (AMD EPYC).", "Our DFT code, r²SCAN single point with band energies (24 atoms, 64 k-points, bands at 4 k-points): 19 s on 4 vCPUs (AMD EPYC).", "Our DFT code, r²SCAN DFPT Γ-point phonons, permittivity and Born charges with their ground state (24 atoms, 48 k-points, further k-points of its own for the field's response): 76 s on 16 vCPUs (AMD EPYC).", "pydefect, finite-size charge corrections, 18 runs: 2 to 4 s each on 4 vCPUs (AMD EPYC), summing to 45 s.", "Its runs, timed or not, include those on the perfect crystal, and any on an element, but not those behind its hull of competing phases."]}}